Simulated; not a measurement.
{"formula": "YAgZn10", "space_group": "Pmmm", "property": "electric field gradients and quadrupole couplings", "method": {"name": "r²SCAN", "program": "dft", "known_error": "In our tests on 74 crystals, 83 quadrupole couplings of various elements lay typically 10% from the measured ones, and within 25% four times in five, though small ones can be far off."}, "notes": ["The gradients are for atoms at rest. Vzz is the tensor's principal value of largest size. A coupling is the size of eQVzz/h, for the isotope's tabulated quadrupole moment Q (Stone, IAEA, INDC(NDS)-0833, 2021). A site's number counts its element's sites in the structure's order."], "caution": "Some of these results are doubtful; see the notes after them.", "structure": {"cell": {"a": 4.224, "b": 5.064, "c": 9.069}, "sites": [["Y", "1a", 0, 0, 0], ["Ag", "1g", 0, 0.5, 0.5], ["Zn", "1d", 0.5, 0, 0.5], ["Zn", "1f", 0.5, 0.5, 0], ["Zn", "2q", 0, 0, 0.3455], ["Zn", "2r", 0, 0.5, 0.1976], ["Zn", "4v", 0.5, 0.2419, 0.24]], "relaxed_in": "r²SCAN", "starting_structure": "a calculated one from the Alexandria database"}, "values": {"sites": {"Y": {"Vzz_1e21_V_per_m2": -1.83, "asymmetry": 0.32}, "Ag": {"Vzz_1e21_V_per_m2": 3.53, "asymmetry": 0.1}, "Zn1": {"Vzz_1e21_V_per_m2": 6.96, "asymmetry": 0.01, "Vzz_axis": "along b", "isotope": "67Zn", "quadrupole_coupling_size_MHz": 20.5, "highest_NQR_line_MHz": 6.16}, "Zn2": {"Vzz_1e21_V_per_m2": -3.14, "asymmetry": 0.26, "Vzz_axis": "along b", "isotope": "67Zn", "quadrupole_coupling_size_MHz": 9.28, "highest_NQR_line_MHz": 2.75}, "Zn3": {"Vzz_1e21_V_per_m2": 2.7, "asymmetry": 0.26, "Vzz_axis": "along b", "isotope": "67Zn", "quadrupole_coupling_size_MHz": 7.97, "highest_NQR_line_MHz": 2.36}, "Zn4": {"Vzz_1e21_V_per_m2": 2.89, "asymmetry": 0.75, "Vzz_axis": "along c (towards a neighbouring Ag)", "isotope": "67Zn", "quadrupole_coupling_size_MHz": 8.51, "highest_NQR_line_MHz": 2.35}, "Zn5": {"Vzz_1e21_V_per_m2": 2.03, "asymmetry": 0.05, "Vzz_axis": "at 75° to its shortest bond (to Zn)", "isotope": "67Zn", "quadrupole_coupling_size_MHz": 5.99, "highest_NQR_line_MHz": 1.8}}}, "ground_state": {"method": "r²SCAN", "program": "dft", "energy_above_hull_meV_per_atom": 92, "magnetic_order": "none"}, "notes_on_the_results": {"notes": ["At Zn2, a coarser mesh of k-points changes the gradient by 6%.", "At Y and Ag, a coarser mesh of k-points may change the gradient by up to a quarter, or by 0.04 × 10²¹ V/m² where it is small."]}, "run_times": {"this_property": ["r²SCAN single point with electric field gradients (12 atoms, 990 k-points): 14 s on 16 vCPUs (AMD EPYC).", "r²SCAN single point with electric field gradients (12 atoms, 448 k-points): 62 s on 4 vCPUs (Intel Xeon).", "Together these used 7.9 vCPU-minutes."]}}